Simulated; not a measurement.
{"formula": "CrNb2Te6", "space_group": "C2/m", "property": "magnetic ground state among collinear orders", "method": {"name": "r²SCAN+rVV10", "program": "dft", "known_error": "On metals of V to Ni other than oxides and halides in our tests, it told rightly whether a magnet has a net moment or is an antiferromagnet in 82 of 96, made strong magnets' net moments 14% too large on average, and gave moments to 13 of 22 that have no magnetic order. Its competing phases and elements may have used any of our builds. Put on one zero, their energies agreed within 0.13 meV per atom in nine of ten, but about one magnetic run in fifty ended in another state."}, "notes": ["The moments are spins alone, and a site's is that within a sphere whose radius is about 0.4 of its atom's shortest bond.", "A label such as Te1 counts that element's sites, in the structure's order.", "The values with spin–orbit coupling rest on a further run, with no atom moved and the spins started along c. All the others leave it out.", "Plain r²SCAN's moments in the antiferromagnetic metals that we tested were about right where the measured ones are large, but 1 to 2 μB too high where those are about 2 μB or less. Plain r²SCAN also gives moments, small or large, to many metals that have no magnetic order."], "caution": "Some of these results are doubtful; see the notes after them.", "values": {"magnetic_order": "antiferromagnetic", "kind_of_order_is_decided_in_this_method": false, "net_moment_μB_per_formula_unit": 0.0, "site_moments_μB": {"Cr": [3.09, -3.09], "Nb": [0.58, -0.58], "Te1": [0.06, -0.06], "Te3": [0.09, -0.09]}, "with_spin_orbit": {"sizes_of_spin_moments_μB": {"Cr": 3.09, "Nb": 0.56}}, "without_it_on_the_same_k_points": {"sizes_of_spin_moments_μB": {"Cr": 3.08, "Nb": 0.57}}, "list_of_orders": [{"order": "the ground state's order (spins opposed in none of the Cr–Cr pairs at 3.75 Å, all of the Cr–Nb pairs at 6.42 Å and none at 6.43 Å)", "energy_meV_per_magnetic_atom": -1.4}, {"order": "parallel spins", "energy_meV_per_magnetic_atom": 0}, {"order": "another order (0.6 μB on only half of the Nb)", "energy_meV_per_magnetic_atom": 9.4}]}, "structure": {"cell": {"a": 14.587, "b": 3.747, "c": 9.273, "beta": 106.91}, "sites": [["Cr", "2a", 0, 0, 0], ["Nb", "4i", 0.3196, 0, 0.6459], ["Te", "4i", 0.0295, 0, 0.3042], ["Te", "4i", 0.3203, 0, 0.3464], ["Te", "4i", 0.3608, 0, 0.9657]], "relaxed_in": "r²SCAN+rVV10", "starting_structure": "a calculated one from the Alexandria database"}, "ground_state": {"method": "r²SCAN+rVV10", "program": "dft", "energy_above_hull_meV_per_atom": 37}, "notes_on_the_results": {"notes": ["By their coarse meshes of k-points, the list's energies can be several meV off.", "The magnetic order is undecided, since the lowest states are too close to rank with confidence. One of them has a net moment of 4.3 μB per formula unit, and the values are for another. Spins are parallel out to 6.31 Å, and opposed in half of the Cr–Nb pairs at 6.43 Å and in all of the Nb–Nb pairs at 6.58 Å.", "This is the lowest state found from 12 collinear starts. The list's distances and energies, per Cr or Nb atom, are from rougher runs with fewer k-points, on the structure relaxed from parallel spins. With the two compared states relaxed and with the full k-points, this state lies 0.4 meV per Cr or Nb atom below parallel spins. The list leaves out further states, from +19.3 up."]}}